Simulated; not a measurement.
{"formula": "La9Co2In3", "space_group": "P-3m1", "property": "magnetic ground state among collinear orders", "method": {"name": "r²SCAN", "program": "dft", "known_error": "On metals of V to Ni other than oxides and halides in our tests, it told rightly whether a magnet has a net moment or is an antiferromagnet in 82 of 96, made strong magnets' net moments 14% too large on average, and gave moments to 13 of 22 that have no magnetic order. Its competing phases and elements may have used any of our builds. Put on one zero, their energies agreed within 0.13 meV per atom in nine of ten, but about one magnetic run in fifty ended in another state."}, "notes": ["r²SCAN puts the magnetic metals Cr, Fe and Co too low in energy beside many of their compounds, so one that has been made can seem unstable, most of all where that element is among its competing phases."], "structure": {"cell": {"a": 7.433, "c": 9.137}, "sites": [["La", "3e", 0.5, 0, 0], ["La", "6i", 0.1653, 0.8347, 0.3326], ["Co", "2d", "1/3", "2/3", 0.1703], ["In", "1a", 0, 0, 0], ["In", "2d", "1/3", "2/3", 0.6594]], "relaxed_in": "r²SCAN", "starting_structure": "a calculated one from the Alexandria database"}, "values": {"magnetic_order": "none", "kind_of_order_is_decided_in_this_method": true, "net_moment_μB_per_formula_unit": 0.0}, "ground_state": {"method": "r²SCAN", "program": "dft", "energy_above_hull_meV_per_atom": 29}, "notes_on_the_results": {"notes": ["No lower state came from starting with parallel or opposed spins."]}}